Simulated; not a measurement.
{"formula": "Nb2Ni3Pt4", "space_group": "C2/m", "property": "electric field gradients and quadrupole couplings", "method": {"name": "r²SCAN", "program": "our DFT code", "known_error": "These runs use's own PAW data, which differ from the ground state's."}, "notes": ["The gradients are for atoms at rest. Vzz is the tensor's principal value of largest size. A coupling is the size of eQVzz/h, for the isotope's tabulated quadrupole moment Q (Stone, IAEA, INDC(NDS)-0833, 2021). A site's number counts its element's sites in the structure's order.", "Spin–orbit coupling is left out, which can move the gradients at and beside Pt. In our tests it moved some heavy elements' by next to nothing, and Bi's in Bi₂Se₃ by over half."], "caution": "Some of these results are doubtful; see the notes after them.", "structure": {"cell": {"a": 8.725, "b": 3.846, "c": 8.052, "beta": 110.05}, "sites": [["Nb", "4i", 0.3249, 0, 0.7659], ["Ni", "2a", 0, 0, 0], ["Ni", "4i", 0.3355, 0, 0.4483], ["Pt", "4i", 0.0131, 0, 0.3378], ["Pt", "4i", 0.3373, 0, 0.1113]], "relaxed_in": "r²SCAN", "starting_structure": "a calculated one from the Alexandria database"}, "values": {"sites": {"Nb": {"Vzz_1e21_V_per_m2": 4.27, "asymmetry": 0.55, "isotope": "93Nb", "quadrupole_coupling_size_MHz": 33.0, "highest_NQR_line_MHz": 5.36}, "Ni1": {"Vzz_1e21_V_per_m2": -4.8, "asymmetry": 0.28, "isotope": "61Ni", "quadrupole_coupling_size_MHz": 18.8, "highest_NQR_line_MHz": 9.53}, "Ni2": {"Vzz_1e21_V_per_m2": 1.6, "asymmetry": 0.96, "isotope": "61Ni", "quadrupole_coupling_size_MHz": 6.25, "highest_NQR_line_MHz": 3.57}, "Pt1": {"Vzz_1e21_V_per_m2": -6.33, "asymmetry": 0.14, "Vzz_axis": "at 52° to its shortest bond (to Ni)"}, "Pt2": {"Vzz_1e21_V_per_m2": 6.35, "asymmetry": 0.3, "Vzz_axis": "at 45° to its shortest bond (to Ni)"}}}, "ground_state": {"method": "r²SCAN", "program": "our DFT code", "energy_above_hull_meV_per_atom": 53, "magnetic_order": "none"}, "notes_on_the_results": {"notes": ["By Löwdin's projections in our DFT code, Pt1's d orbitals hold 8.91 electrons, and dxy + dx²−y² − (dxz + dyz)/2 − dz² is −0.04, with z along the axis of Vzz; Pt2's d orbitals hold 8.91 electrons, and dxy + dx²−y² − (dxz + dyz)/2 − dz² is −0.01, with z along the axis of Vzz. These counts move charge from anions to cations, so they compare only between sites with like neighbours, and to about 0.03 electron. A positive imbalance makes Vzz more positive, but uneven p orbitals, which aren't counted, often outweigh it.", "The gradient at Pt1 and Pt2 is what is left of large parts that cancel.", "The gradient at Ni1 and Ni2 is less sure than the known error says. In our repeats of gradients over 0.3 × 10²¹ V/m² that passed our other checks, our DFT code's and VASP's sizes differed by over a quarter at 17 of 48 sites of Ni, against 4% of the sites of most other elements.", "At Nb, Ni1 and Ni2, a coarser mesh of k-points may change the gradient by up to a quarter, or by 0.04 × 10²¹ V/m² where it is small.", "We haven't compared a gradient at Pt1 and Pt2 with measurement, so the known error doesn't cover it.", "Where the asymmetry is near 1, Vzz's sign and axis say little."]}, "run_times": {"this_property": ["Our DFT code, r²SCAN single point with electric field gradients (9 atoms, 3,375 k-points): 89 s on 16 vCPUs (Intel Xeon).", "Our DFT code, r²SCAN single point with electric field gradients on a coarser k-mesh as a check (9 atoms, 1,512 k-points): 3.5 min on 4 vCPUs (Intel Xeon).", "Our DFT code, r²SCAN single point (9 atoms, 675 k-points): 16 s on 16 vCPUs (AMD EPYC).", "Together these used 42 vCPU-minutes."]}}